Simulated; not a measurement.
{"step": "CH2NH* → CH2N* + H*", "face": "tetragonal WSi₂(112)", "about": "Part of a network of reactions for the thermal atomic layer deposition of WSi2 on itself. The slab was cut from the crystal at rev-vdW-DF2's lattice (a = 3.226, c = 7.858 Å), and is 8.4 Å thick, with its lowest 57% of atoms held and Si outermost. In rev-vdW-DF2 it had the lowest surface energy of 19 endings of 9 low-index faces that aren't polar, each in its smallest cell, at chemical potentials midway between those of the film's equilibria with its two neighbouring solids. In rev-vdW-DF2's tests of this slab with Cl, CO and an adatom, a finer k-mesh than the energies' moved an energy of adsorption by up to 0.005 eV (0.3%), a wider cell (where the site was the same) by 0.04 eV (2.4%), and more held layers by 0.09 eV (5.5%), where the percentages are of those energies' mean size. Its outer atoms shift off their symmetric places, in patterns that lie within 0.02 eV a cell of one another. The film is taken to be this form of the crystal, though it may grow in another, or be amorphous.", "method": "Plane-wave PAW DFT in our DFT code. rev-vdW-DF2 made the structures and vibrations, from starts that learned potentials proposed, and r²SCAN+rVV10, optB88-vdW and RPBE are single points on those structures. optB88-vdW is close kin to rev-vdW-DF2, so their agreement shows little, and RPBE has no dispersion, so it binds large fragments too weakly. A star marks what is adsorbed. Each fragment is alone in its cell on a clean face, where a film that grows is crowded and rough. Energies are electronic, with no zero-point energy unless they say so. The slab is W24Si60, with its lowest 48 atoms held, in a cell of 1.24 nm² by 25 Å, with a dipole correction. Its k-mesh is 2×2 shifted for structures and 3×3 for energies, which are extrapolated from a Gaussian smearing of 0.2 eV. Each energy had a search for lower electronic states. rev-vdW-DF2's also tested for a magnet, and the other methods have spin only where it found one. Wavenumbers are with the slab held still, so by the reduced mass the stretch of a bond to one of its atoms is too low, by up to about half where that atom is much the lighter. Reactants and products are each at their lowest found, and apart, from runs that aren't among those timed here. Free molecules and solids were relaxed in rev-vdW-DF2 too, in cells and meshes of their own, and each method has one cutoff for them and the slab. Atoms count as bonded within 1.22 times the sum of their covalent radii plus 0.1 Å, and hollows of different stacking aren't told apart.", "search": "The learned potential PET-MAD began 18 scans and 40 guesses with the bonds half made, and refined the lowest, which it also tried at 24 other places. Another learned potential climbed from 32 copies of the lowest tops. DFT tried 2 of the lowest paths, and a lower one may exist. Moves between sites and conformers are taken to be faster than the step. One calculator jumped between all these structures, which is the likely cause of any warning on its trajectory's energy.", "known_errors": ["Against 15 barriers of small molecules on Ru, Rh, Ir and NiAl, derived from measurements (three are those of functionals that match molecular beams, one of them RPBE), the mean absolute error was 0.41 eV (46% of the mean size) in rev-vdW-DF2, 0.50 (55%) in r²SCAN+rVV10, 0.35 (39%) in optB88-vdW and 0.16 (18%) in RPBE. On average rev-vdW-DF2 put the 7 from the gas 0.56 eV (77%) too low, the 5 splittings on the surface 0.29 eV (31%) too low and the 3 recombinations 0.28 eV (22%) too high. In rev-vdW-DF2, 29 differences between them of over 0.2 eV (0.87 on average) were 58% off, and 86% had the right sign. So rev-vdW-DF2 missed our pass mark (0.2 eV and 25%, with differences under 50% off and 85% right in sign). RPBE met it. Trends between faces are barely tested. No measured case had a halogen, a precursor or a large ligand, or was on Mo or a silicide.", "A random 162 steps were searched again on PET-MAD alone, about three times as hard and from another seed. In rev-vdW-DF2 its top was over 0.1 eV lower (about 14% of a typical barrier) in 24, and that much higher in 11. Only 10 of the lower ones were converged saddles that lead to the products, and those were at most 0.5 eV lower.", "As a test of the program alone, VASP made r²SCAN+rVV10 single points on the same structures for 1099 steps of smaller fragments without spin. Its barriers differed from our DFT code's by a mean 0.004 eV (0.6% of their mean size), and by at most 0.03."], "outcome": "The top is a saddle that was converged on DFT's forces, with a negative curvature along its mode. DFT relaxations from its two sides gave the structures before and after it. Those could stop at 0.05 eV/Å, so either may be a shelf and no true minimum.", "top_above_the_reactants_eV": {"rev-vdW-DF2": 1.19, "r²SCAN+rVV10": 1.36, "optB88-vdW": 1.21, "RPBE": 1.39, "range": "0.20 eV, 16% of their mean size (0.17 eV without RPBE)"}, "top_above_the_free_molecule_eV": {"rev-vdW-DF2": -0.65, "r²SCAN+rVV10": -0.72, "optB88-vdW": -0.62, "RPBE": 0.19, "range": "0.91 eV, 167% of their mean size (0.10 eV without RPBE)", "signs": "differ, but only by RPBE's"}, "reaction_energy_eV": {"rev-vdW-DF2": -0.29, "r²SCAN+rVV10": -0.3, "optB88-vdW": -0.33, "RPBE": -0.19, "range": "0.14 eV, 50% of their mean size (0.04 eV without RPBE)", "signs": "agree"}, "rates": {"about": "By transition-state theory, at kT/h over the highest in free energy of the top and the two sides, with no tunnelling, diffusion or count of equivalent paths. Where two fragments meet, a constant is per site, and is to be multiplied by both coverages. The adsorbate's atoms vibrate harmonically on a rigid slab, with imaginary modes and those under 50 cm⁻¹ raised to that, which understates the entropy of what is loosely bound.", "°C": [200, 300, 400], "forward": {"rev-vdW-DF2_zero_point_change_to_the_top_eV": -0.17, "rev-vdW-DF2_prefactor_over_the_top_at_300_°C_per_s": "3.4e+12", "log10_rate_constant_per_s": {"rev-vdW-DF2": [1.6, 3.5, 4.9], "r²SCAN+rVV10": [-0.2, 2.1, 3.7], "optB88-vdW": [1.3, 3.3, 4.7], "RPBE": [-0.5, 1.8, 3.4], "range": [2.1, 1.7, 1.5], "range_without_RPBE": [1.8, 1.4, 1.2]}}, "backward": {"rev-vdW-DF2_zero_point_change_to_the_top_eV": -0.06, "rev-vdW-DF2_prefactor_over_the_top_at_300_°C_per_s": "7.5e+12", "log10_rate_constant_per_s": {"rev-vdW-DF2": [-2.3, 0.4, 2.3], "r²SCAN+rVV10": [-4.2, -1.2, 1.0], "optB88-vdW": [-2.9, -0.1, 1.8], "RPBE": [-3.3, -0.5, 1.6], "range": [1.9, 1.6, 1.3], "range_without_RPBE": [1.9, 1.6, 1.3]}}, "from_the_gas": {"about": "Of an ideal gas that is trapped at every collision, and then either leaves or takes this step, on 15 sites a nm².", "collisions_per_site_and_s_at_10_Pa": [15000.0, 14000.0, 13000.0], "log10_chance_per_collision": {"rev-vdW-DF2": [0.0, 0.0, -0.1], "r²SCAN+rVV10": [0.0, 0.0, 0.0], "optB88-vdW": [0.0, 0.0, -0.1], "RPBE": [-6.1, -5.8, -5.6], "range": [6.1, 5.8, 5.6], "range_without_RPBE": [0.0, 0.0, 0.1]}}}, "in_rev-vdW-DF2": {"apart": {"CH2NH*": "C to 1 Si; N to 1 Si", "CH2N*": "C to 1 Si; N to 2 Si", "H*": "H to 1 Si"}, "along_the_path": {"before": {"eV_against_the_top_on_the_structures_mesh": -1.09, "parting_N4–H5_Å": 1.03, "bonded": "C to 1 Si; N to 1 Si and 1 W"}, "top": {"eV_against_the_top_on_the_structures_mesh": 0.0, "parting_N4–H5_Å": 1.54, "bonded": "C to 1 Si; N to 1 Si and 1 W; H to 1 Si"}, "after": {"eV_against_the_top_on_the_structures_mesh": -1.33, "parting_N4–H5_Å": 3.53, "bonded": "C to 1 Si; N to 2 Si and 1 W; H to 1 Si"}}, "at_the_top": {"bonds_to_the_slab_Å": {"C1–Si(s)": [1.92], "N4–Si(s)": [1.78], "N4–W(s)": [2.23], "H5–Si(s)": [1.71]}, "own_bonds_Å": {"C1–H2": 1.1, "C1–H3": 1.1, "C1–N4": 1.48}, "bader_charge_e": -1.79, "bader_charges_e": {"C1": -0.32, "H2": 0.02, "H3": 0.03, "N4": -1.42, "H5": -0.1}, "work_function_eV": {"clean": 4.63, "with_it": 4.45}, "d_band_centre_of_the_bonded_atoms_when_clean_eV": -0.31, "largest_move_of_a_slab_atom_Å": 0.61, "wavenumbers_cm-1": "1319i 211 306 401 509 549 734 800 968 1133 1141 1304 1399 2917 2977", "structure_Å": "C1 0.00 0.00 1.50; H2 0.89 -0.10 2.15; H3 -0.90 0.13 2.13; N4 -0.20 -1.15 0.59; H5 -1.24 -2.14 1.18; Si(s) 0.08 1.31 0.10; W(s) -1.38 -0.69 -1.24; Si(s) 1.17 -1.67 -0.43; Si(s) -2.58 -2.50 0.18"}}, "notes": ["No barrier was sought between the gas and its adsorbed state."], "run_times": ["a search for a fragment's poses with the learned potential PET-MAD (89 atoms): 189 s on 16 vCPUs (AMD EPYC).", "a search for a step's saddles with the learned potential PET-MAD (89 atoms): 511 s on 16 vCPUs (AMD EPYC).", "rev-vdW-DF2 search for a saddle and its ends in our DFT code, with the learned potential PET-MAD choosing the steps, 2 runs (89 atoms): 353 to 375 s each on 16 vCPUs (AMD EPYC).", "rev-vdW-DF2 relaxation of a slab in our DFT code (84 atoms): 26 s on 16 vCPUs (AMD EPYC).", "rev-vdW-DF2 single point on a slab in our DFT code, with a search for lower electronic states, 3 runs (84 to 89 atoms): 16 to 175 s each on 16 vCPUs (AMD EPYC).", "r²SCAN+rVV10 single point on a slab in our DFT code, with a search for lower electronic states, 2 runs (84 to 89 atoms): 82 to 119 s each on 16 vCPUs (AMD EPYC).", "optB88-vdW single point on a slab in our DFT code, with a search for lower electronic states, 2 runs (84 to 89 atoms): 29 to 49 s each on 16 vCPUs (AMD EPYC).", "RPBE single point on a slab in our DFT code, with a search for lower electronic states, 2 runs (84 to 89 atoms): 19 to 37 s each on 16 vCPUs (AMD EPYC).", "searches for saddles and their ends with a learned potential, and not DFT (89 atoms): 27 s on one shared H100.", "rev-vdW-DF2 force constants of an adsorbate by finite differences in our DFT code (89 atoms): 333 s on 16 vCPUs (AMD EPYC)."]}